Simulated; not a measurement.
{"formula": "CrTe5", "space_group": "P2/m", "property": "altermagnetism and spin splitting", "method": {"name": "r²SCAN+rVV10", "program": "dft", "known_error": "Its classing of a given order agreed with a second analysis for all 137 antiferromagnets in our tests, so it is as sure as the calculated order and structure."}, "notes": ["These values belong to the calculated collinear order, which may well not be the real one, and another order would have others.", "The values leave out spin–orbit coupling.", "The remaining notes are on the crystal's structure and ground state.", "r²SCAN+rVV10 can give a metal moments that are too large, or that the real one lacks, and can choose the wrong order."], "caution": "The crystal's structure or ground state is in some doubt; see the notes after the results.", "values": {"is_altermagnet": false, "largest_spin_moment_within_a_sphere_μB": 3.07}, "structure": {"cell": {"a": 5.878, "b": 4.054, "c": 7.363, "beta": 93.38}, "sites": [["Cr", "1a", 0, 0, 0], ["Te", "1f", 0, 0.5, 0.5], ["Te", "2m", 0.2769, 0, 0.3084], ["Te", "2n", 0.2667, 0.5, 0.8703]], "relaxed_in": "r²SCAN+rVV10", "starting_structure": "a calculated one from the Alexandria database"}, "ground_state": {"method": "r²SCAN+rVV10", "program": "dft", "energy_above_hull_meV_per_atom": 50, "magnetic_order": "antiferromagnetic"}, "notes_on_the_results": {"notes": ["In the calculated order, spins are parallel out to 4.05 Å, and opposed in half of the Cr–Cr pairs at 5.88 Å and in half at 7.14 Å. The real crystal's pattern can be another.", "It isn't an altermagnet, since a translation takes one spin's atoms to the other's, which makes the two spins' bands the same at every k-point. None of the orders that were searched is one.", "The remaining notes are on the crystal's structure and ground state.", "In its magnetic order, a distortion shifts atoms by up to 0.01 Å, which is averaged out in the structure that is given."]}}